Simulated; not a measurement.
{"film": "amorphous InGaZnO₄ (cooled at 270 K/ps)", "defect": "one added F", "series": "Added F atoms in amorphous InGaZnO₄ (cooled at 270 K/ps), from site to site", "method": "Plane-wave PAW DFT in our DFT code, at the one k-point (¼, ¼, ¼) and at the film's own fixed lattice. r²SCAN found the structures, with the middle of a smooth cutoff at 330 eV in the searches and then at 540 eV. HSE06, DD-PBE0 and HISS are single points at those structures, at 510 eV. DD-PBE0 has 1/ε∞ = 0.279 of exact exchange, by the film's calculated ε∞, and HISS is a double range-separated hybrid. An even number of electrons was relaxed without spin, and then tested for a lower magnetic state in r²SCAN, but not in the hybrids. \"HSE06, relaxed\" is no single point, but has each structure converged again in HSE06. At each charge DFT relaxed starting structures about the site. Where a first round of those gave a form of the wanted sort, with an even number of electrons, a learned potential proposed more. The lowest form of that sort was taken, which needn't be the lowest in the cell. Where hops were searched, it then settled, step by step, into any lower minimum that it reaches with its charge kept, either over less than 0.2 eV or, if that minimum is no hop away, by a way no higher than its lowest hop. The film wasn't annealed about it. Only the ion F⁻ was searched, between the film's atoms or in the place of an O that it pushes out. The first starts lay within about 3.5 Å of the chosen O, and were followed wherever they relaxed to. A formation energy has the Fermi level at the same method's conduction edge, counts F from ½F₂ at rest, and has Kumagai and Oba's correction for a charge's images. The edges are from a 2×2×2 mesh through Γ. Electrons that spread over more than a quarter of the atoms are the band's, and give no value. Atoms' charges and spins, lengths and harmonic wavenumbers are r²SCAN's, the last with all but the defect's own atoms held. A free energy adds the ideal gases, those atoms' modes and an O₂'s spin states, less the chosen O's three modes for each O of the film that those atoms include or replace, and no other change in the film's vibrations or edges. To see whether the glass itself had relaxed, each of r²SCAN's forms was undone and relaxed, which can miss a gain. A form one hop away wasn't, and may include one. It's the end of a hop that was recorded, and others may end lower. In, Ga and Zn count as bonded to O, F or N within 2.65, 2.35 and 2.5 Å, and to Cl within 0.35 more. Two anions are bonded within 2.1 Å, or 2.3 with Cl. A metal's count of O leaves out an added O₂. Its bond to O is broken or made if it passes that length by 0.15 Å on both sides. Coordinates are in Å from the middle of the defect's anions, or from the O that has most of a lone hole, as are a form's distances to the chosen site and to other forms. The film's change leaves out any atom that is added or taken out, with its bonds.", "film's_making": "The film is modelled by 8 cubic, periodic and stoichiometric cells of 168 atoms, with no surface and no hydrogen of their own. A learned potential cooled each from a melt, at 270 K/ps from 1,900 to 700 K, at no pressure. r²SCAN relaxed the cells to zero pressure, though a cube keeps a shear stress of about 1 GPa, and aged them: it put a vacancy (neutral, and +2) or a proton at each O, or a hydride beside each metal atom, relaxed, undid that and relaxed again, and kept any form that was over 0.04 eV lower with no O–O or metal–metal bond. A wider search can still find lower ones. A sputtered or ALD film isn't made so, and its structure may differ.", "known_errors": "At 30 sites of ten such defects in three compositions, r²SCAN's search was repeated with up to twice the starts and other random shakes. Of their 55 forms, 51 kept their energy within 0.05 eV. The other four differed by 0.3 to 0.5 eV (20 to 35% of r²SCAN's mean gap), two each way, so a search can miss a lower form. In cells four times as large, relaxed again in r²SCAN at the lower cutoff and with no new search, 55 formation energies moved by 0.13 eV, and 39 levels by 0.12 (root mean squares; both about 9% of that gap). Those of charged added O, of two holes and of two trapped electrons moved by up to 0.5. At the same structures, 16 r²SCAN levels differed in VASP by 0.04 eV, and 47 formation energies by 0.08 (root mean squares; 3 and 6% of that gap).", "lab_check": "No energy or level of this defect in an amorphous film was compared with a measurement, so those and their trends with composition are unchecked. In crystals, the enthalpies of making ZnF₂ and GaF₃ from their metals' oxides and F₂, with O₂ given off, were compared with measured ones, at 298 K and with r²SCAN's harmonic modes. HSE06's were 2.5% off (0.05 eV for each F; a root mean square), within our bar of 0.2 eV, r²SCAN's and DD-PBE0's 3%, and HISS's 6%. HSE06's gap of amorphous InGaZnO₄ is 21% under measured ones, and DD-PBE0's and HISS's are 8 to 9% over.", "cell": {"atoms": "In24 Ga24 Zn24 O96", "side_Å": 12.91, "film's_density_g/cm³": 5.75}, "site": "cell 6, site 118, an O that was chosen at random, apart from its cell's others", "cell's_gap_eV": {"r²SCAN": 1.33, "HSE06": 2.44, "DD-PBE0": 3.42, "HISS": 3.37, "HSE06, relaxed": 2.51}, "calculated_static_permittivity_in_the_correction": 12.3, "charges": [{"charge": "−1", "starting_structures": "45", "it_is": "a fluoride ion", "its_anions": [{"atom": "F", "its_metals_(and_how_many_O_each_has)": "In at 2.17 Å (4 O), In at 2.17 Å (5 O), Zn at 2.27 Å (3 O)", "Bader_charge_e": -0.78}], "from_the_chosen_site_Å": 2.81, "film's_change": {"furthest_move": "O by 1.03 Å", "move_over_0.5_Å": "2 O", "bonds_broken": "1 In–O", "bonds_made": "1 In–O"}, "atoms_within_3.5_Å_xyz": "F 0.00 0.00 0.00; In 1.35 0.03 1.69; In -2.03 0.50 0.59; Zn -0.54 -0.93 -2.00; O -1.89 0.37 -1.69; O 2.52 0.53 -0.01; O -0.84 -0.20 2.43; O -2.28 -1.72 0.56; O 0.27 -2.63 -1.34; Ga -1.18 -2.00 1.98; O 0.57 -2.56 1.98; O -1.74 2.41 1.68; Zn 1.15 -3.25 0.27", "its_own_atoms'_wavenumbers_cm⁻¹": [398, 320, 138], "formation_energy_eV": {"r²SCAN": -3.17, "HSE06": -3.15, "DD-PBE0": -3.64, "HISS": -3.91, "HSE06, relaxed": -3.19}, "of_which_the_images'_correction_in_r²SCAN_eV": 0.12, "to_add_for_a_free_energy_eV": {"against": "1 bar of F₂", "100 °C": 0.32}}], "note_on_the_runs": "A run of rough relaxations has up to four, with the time of all and the steps of the longest.", "run_times": ["rough r²SCAN relaxations of a search, in our DFT code, 13 runs (168 to 169 atoms): 91 to 1,156 s each on 4 vCPUs (AMD EPYC, Intel Xeon).", "relaxations with a learned potential, and not DFT (169 atoms): 11 s on one shared H100.", "r²SCAN relaxation and single point, in our DFT code, 3 runs (168 to 169 atoms): 172 to 525 s each on 8 vCPUs (AMD EPYC, Intel Xeon).", "single points in HSE06, DD-PBE0, HISS, with the search for lower states, in our DFT code (169 atoms): 59 s on one H100.", "HSE06 relaxation and single point, in our DFT code (169 atoms): 24 s on one H100.", "r²SCAN force constants by finite differences, in our DFT code, 2 runs (168 to 169 atoms): 384 to 436 s each on 8 vCPUs (Intel Xeon).", "the molecule F₂ in each method, with its modes, in our DFT code (2 atoms): 166 s on 8 vCPUs (AMD EPYC).", "rough r²SCAN relaxations of a search, in our DFT code (168 atoms): 38 s on 8 vCPUs (AMD EPYC).", "single points in HSE06, DD-PBE0, HISS, with the search for lower states, in our DFT code (168 atoms): 51 s on one H200.", "HSE06 relaxation and single point, in our DFT code (168 atoms): 21 s on one H200.", "single points in r²SCAN, HSE06, DD-PBE0, HISS, with the search for lower states, in our DFT code (168 atoms): 133 s on one H200.", "single points in HSE06, with the search for lower states, in our DFT code (168 atoms): 43 s on one H200."]}